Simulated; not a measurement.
{"formula": "Cs2CaIBr3", "space_group": "Immm", "property": "relaxed structure and formation energy", "method": {"name": "r²SCAN+rVV10", "program": "dft"}, "notes": ["A learned potential took the relaxation's first steps, and DFT finished it. No distortion of lower symmetry was looked for, except any that an order of spins or orbitals brings, so the crystal may be unstable against one.", "The values with spin–orbit coupling rest on a further run, with no atom moved. All the others leave it out.", "The hull is built from a list of measured and predicted phases of these elements, in the same method. Most of those were relaxed by a learned potential and then loosely by DFT, which in a few left the potential's cell as it was.", "A label such as Br1 counts that element's sites, in the structure's order.", "The formation energy is relative to bcc Cs, fcc Ca, solid I₂ and solid Br₂.", "Our list of phases has no other structure of this formula, so none was compared.", "The gap of a halide in r²SCAN+rVV10 is typically 25 to 35% too narrow, by our tests.", "With spin–orbit coupling a gap in r²SCAN+rVV10 is usually too narrow, so it needn't be nearer the real one than the gap without."], "values": {"formation_energy_eV_per_atom": -2.063, "energy_above_hull_meV_per_atom": 63, "cohesive_energy_eV_per_atom": 3.44, "band_gap_eV": 4.68, "gap_is_direct": false, "least_direct_gap_eV": 4.8, "density_g_per_cm3": 3.65, "volume_Å3_per_atom": 43.67, "magnetic_order": "none", "formation_energy_with_spin_orbit_eV_per_atom": -2.057, "band_gap_with_spin_orbit_eV": 4.53, "least_direct_gap_with_spin_orbit_eV": 4.61, "dimensions_of_bonding": 3, "is_polar": false, "nearest_neighbours_Å": {"Ca–Br": 2.82, "Ca–I": 3.01, "Cs–Br": 3.52}, "neighbours": {"Cs": "7 Br (1 at 3.52, 2 at 3.98 and 4 at 4.13 Å) and 2 I at 3.85 Å", "Ca": "4 Br (2 at 2.82 and 2 at 2.87 Å) and 2 I at 3.01 Å [CaBr₄I₂ octahedron]", "I": "2 Ca at 3.01 Å (180° apart) and 4 Cs at 3.85 Å", "Br1": "2 Ca at 2.82 Å (180° apart) and 4 Cs at 3.98 Å", "Br2": "1 Ca at 2.87 Å and 5 Cs (1 at 3.52 and 4 at 4.13 Å)"}, "lowest_mixture_of_other_formulas": [{"formula": "CsCaBr3", "space_group": "I4/mcm", "share_of_atoms": 0.714, "formation_energy_eV_per_atom": -2.256, "structure_is_by_analogy": true}, {"formula": "CsI", "space_group": "Pm-3m", "share_of_atoms": 0.286, "formation_energy_eV_per_atom": -1.802, "structure_is_from": "the Materials Project"}], "energy_above_that_mixture_meV_per_atom": 63}, "structure": {"cell": {"a": 5.645, "b": 6.011, "c": 18.017}, "sites": [["Cs", "4i", 0, 0, 0.355], ["Ca", "2a", 0, 0, 0], ["I", "2d", 0.5, 0, 0.5], ["Br", "2b", 0, 0.5, 0.5], ["Br", "4i", 0, 0, 0.1595]], "relaxed_in": "r²SCAN+rVV10", "before_relaxation": {"source": "a calculated one from the Alexandria database", "space_group": "Immm", "cell": {"a": 5.783, "b": 6.162, "c": 18.252}, "sites": [["Cs", "4i", 0, 0, 0.3547], ["Ca", "2a", 0, 0, 0], ["I", "2d", 0.5, 0, 0.5], ["Br", "2b", 0, 0.5, 0.5], ["Br", "4i", 0, 0, 0.1585]]}}, "notes_on_the_results": {"notes": ["Through its 2 I and 4 Br, Ca shares corners with 4 Ca (Ca–Br/I–Ca 180°). That count leaves out Cs.", "No moments survive from a start with parallel spins.", "The band gap is indirect, from the zone-boundary point k = (0, 0.5, 0.5) to Γ. The least direct gap lies at Γ. Here k is in the reciprocal axes of the conventional cell."], "on_the_method": {"known_error": "On compounds with a large volume per atom in our tests, it missed measured formation enthalpies by 0.06 eV per atom and volumes by 1.7% on average. Its competing phases and elements may have used any of our builds. Put on one zero, their energies agreed within 0.13 meV per atom in nine of ten, but about one magnetic run in fifty ended in another state."}}, "run_times": {"relaxation_and_ground_state": ["The learned potential PET-MAD, first guess at the structure, which DFT may not use (7 atoms): 12 s on 4 vCPUs (Intel Xeon).", "r²SCAN+rVV10 single point, 2 runs (7 atoms): 6 s (24 k-points) and 7 s (32 k-points, spin-polarised) on 4 vCPUs (AMD EPYC).", "r²SCAN+rVV10 relaxation (7 atoms, 32 k-points, 5 steps): 26 s on 4 vCPUs (Intel Xeon).", "r²SCAN+rVV10 relaxation (7 atoms, 144 k-points, 2 steps): 11 s on 16 vCPUs (Intel Xeon).", "r²SCAN+rVV10 single point with band energies, 2 runs (7 atoms, 32 k-points): 17 s (bands at 24 k-points) and 25 s (bands at 61 k-points) on 4 vCPUs (Intel Xeon).", "r²SCAN+rVV10+SOC single point with band energies, 2 runs (7 atoms, 24 k-points): 7 s (bands at 10 k-points) and 11 s (with a search for the band edges over many further k-points) on 16 vCPUs (Intel Xeon).", "Together these used 14 vCPU-minutes."]}}